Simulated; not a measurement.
{"formula": "La2AuN", "space_group": "Pnma", "property": "relaxed structure and formation energy", "method": {"name": "r²SCAN+rVV10", "program": "dft"}, "notes": ["The values with spin–orbit coupling rest on a further run, with no atom moved. All the others leave it out.", "The hull is built from a list of measured and predicted phases of these elements, in the same method. Most of those were relaxed by a learned potential and then loosely by DFT, which in a few left the potential's cell as it was.", "In our tests the cohesive energies of 22 transition metals missed by 0.4 eV per atom on average, and a compound carries its elements' errors in proportion.", "The states at the Fermi level are averaged over about 0.1 eV.", "A label such as La1 counts that element's sites, in the structure's order.", "The formation energy is relative to double hcp La, fcc Au and N₂ molecules.", "Our list of phases has no other structure of this formula, so none was compared."], "structure": {"cell": {"a": 7.285, "b": 4.039, "c": 13.709}, "sites": [["La", "4c", 0.1051, 0.25, 0.2286], ["La", "4c", 0.2021, 0.25, 0.9669], ["Au", "4c", 0.1106, 0.25, 0.6422], ["N", "4c", 0.4451, 0.25, 0.4108]], "relaxed_in": "r²SCAN+rVV10", "before_relaxation": {"source": "a calculated one from the Alexandria database", "space_group": "Pnma", "cell": {"a": 7.369, "b": 4.022, "c": 14.222}, "sites": [["La", "4c", 0.0966, 0.25, 0.2219], ["La", "4c", 0.2013, 0.25, 0.967], ["Au", "4c", 0.11, 0.25, 0.6437], ["N", "4c", 0.4501, 0.25, 0.4155]]}}, "values": {"formation_energy_eV_per_atom": -1.156, "energy_above_hull_meV_per_atom": 75, "cohesive_energy_eV_per_atom": 5.42, "band_gap_eV": 0.0, "states_at_fermi_level_per_eV_per_atom": 0.47, "unenhanced_sommerfeld_coefficient_mJ_per_K2_per_mol_of_atoms": 1.1, "density_g_per_cm3": 8.05, "volume_Å3_per_atom": 25.21, "magnetic_order": "none", "formation_energy_with_spin_orbit_eV_per_atom": -1.164, "band_gap_with_spin_orbit_eV": 0.0, "states_at_fermi_level_with_spin_orbit_per_eV_per_atom": 0.42, "dimensions_of_bonding": 3, "is_polar": false, "nearest_neighbours_Å": {"La–N": 2.24, "La–Au": 3.11}, "neighbours": {"La1": "1 N at 2.24 Å, 4 Au (2 at 3.11 and 2 at 3.13 Å) and 9 La at 3.66 to 4.09 Å", "La2": "3 N (2 at 2.41 and 1 at 2.51 Å), 3 Au (1 at 3.33 and 2 at 3.42 Å) and 9 La at 3.66 to 4.09 Å", "Au": "7 La at 3.11 to 3.42 Å", "N": "4 La (1 at 2.24, 2 at 2.41 and 1 at 2.51 Å)"}, "lowest_mixture_of_other_formulas": [{"formula": "LaAu", "space_group": "Cmcm", "share_of_atoms": 0.5, "formation_energy_eV_per_atom": -0.87, "structure_is_from": "the Materials Project"}, {"formula": "LaN", "space_group": "I4mm", "share_of_atoms": 0.5, "formation_energy_eV_per_atom": -1.593, "structure_is_from": "our own calculations"}], "energy_above_that_mixture_meV_per_atom": 75}, "notes_on_the_results": {"notes": ["DFT reaches this structure both by itself and after a learned potential has taken the relaxation's first steps. No distortion of lower symmetry was looked for, except any that an order of spins or orbitals brings, so the crystal may be unstable against one.", "Through its 1 N, La1 shares corners with 3 La (La–N–La 100 to 120°). Through its 3 N, La2 shares edges with 2 La, and corners with 5 La (La–N–La 100 to 120°). That count leaves out Au.", "The LaN in the mixture lies 10 meV per atom below a measured form, which is in space group Fm-3m (COD 1537959).", "No lower state came from starting with parallel spins."], "on_the_method": {"known_error": "On compounds with a large volume per atom in our tests, it missed measured formation enthalpies by 0.06 eV per atom and volumes by 1.7% on average. Its competing phases and elements may have used any of our builds. Put on one zero, their energies agreed within 0.13 meV per atom in nine of ten, but about one magnetic run in fifty ended in another state."}}, "run_times": {"relaxation_and_ground_state": ["The learned potential PET-MAD, first guess at the structure, which DFT may not use (16 atoms): 14 s on 4 vCPUs (AMD EPYC).", "r²SCAN+rVV10 single point, 3 runs (16 atoms): from 20 s (80 k-points, light settings) to 43 s (24 k-points, spin-polarised) on 4 vCPUs (AMD EPYC), summing to 1.7 min.", "r²SCAN+rVV10 single point, 3 runs (16 atoms): from 13 s (240 k-points) to 15 s (80 k-points, spin-polarised, light settings) on 16 vCPUs (AMD EPYC), summing to 41 s.", "r²SCAN+rVV10 relaxation, 2 runs (16 atoms): 15 s (36 k-points, 6 steps) and 19 s (96 k-points, 8 steps) on 16 vCPUs (AMD EPYC).", "r²SCAN+rVV10 single point with band energies (16 atoms, 112 k-points, bands at 142 k-points): 24 s on 16 vCPUs (AMD EPYC).", "r²SCAN+rVV10 single point with density of states (16 atoms, 48 k-points, 384-point k-mesh for the density of states): 20 s on 16 vCPUs (AMD EPYC).", "r²SCAN+rVV10+SOC single point with density of states (16 atoms, 48 k-points, 384-point k-mesh for the density of states): 70 s on 16 vCPUs (AMD EPYC).", "Together these used 58 vCPU-minutes."]}}